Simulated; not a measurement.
{"material": "GaN with Be on 25% of the cation sites and Ge on 25% of the cation sites, stress-free", "series": ["GaN with 12 Be on cation sites and 12 X on cation sites, in a cell of 48 formula units, stress-free: the element X changes", "GaN with n Be on cation sites and n Ge on cation sites, in a cell of 48 formula units, stress-free: the number n changes", "GaN with 12 X on cation sites and 12 Ge on cation sites, in a cell of 48 formula units, stress-free: the element X changes"], "method": "Plane-wave PAW DFT in our DFT code, with static nuclei, in a neutral periodic cell of 48 formula units, Ga24Be12Ge12N48. Structures were searched with the learned potential PET-MAD, which also proposed the steps, and relaxed on r²SCAN+rVV10's forces at the k-point (¼, ¼, ¼). Values in r²SCAN, PBEsol and LDA are each relaxed again in that functional, on its own lattice, and HSE06's are single points on the r²SCAN+rVV10 structures. Energies, gaps and charges are taken on four k-points that include Γ, after a search for lower electronic states, which also tries spin in the main method, and in the others if the gap is narrow. A gap is between the last filled and the first empty level there, a defect's included. The smooth cutoff is centred at 570 eV, or 510 eV in HSE06. The cell's size and c/a are free, and it keeps its hexagonal shape. The cations are in one fixed quasi-random arrangement. Coordinations are Hoppe's effective ones, with their weighted bond lengths. The dopants' and vacancies' sites aren't searched again in the reversed state, so it can differ in energy. Uniform reversal is a climbing elastic band on which the columns of atoms along c are held in step. The atoms are otherwise free. A barrier is its top over the starting state. That top wasn't tested for a second unstable direction, so a lower way may lie beside it. The polarisation is half the charge that a reversal moves along c, by Berry phases. Those phases, and the images' and the reversed state's energies, are at (¼, ¼, ¼). The steepest slope is the field along c at which the band's own path would run downhill throughout. Nothing is relaxed in a field, so it only estimates the intrinsic coercive field. Real films switch by nuclei and moving walls, at lower fields. The free path holds no atoms, and its barrier depends on the cell's size. It was searched with PET-MAD, on which its way between the saddles rests. The other methods have only the saddle that is highest in the main one.", "known_errors": ["The checks against measurements give mean differences, for r²SCAN+rVV10 unless another method is named. Our marks were set beforehand. A value's is in brackets, and changes between compositions or stresses have to be within 50% of their size, with 80% going the right way.", "The polarisation, against the remanent one of AlScN, AlBN, AlYN, AlGdN, GaScN and ZnMgO films: 7% off on 15 values (mark 10%); the changes are 37% off; 6 of 6 go the right way. This met our marks.", "The steepest slope of a uniform reversal's energy against its polarisation, in stress-free cells, against alloy films' coercive fields: 4.0 times as large on 9 values (mark 50%). This missed our marks. In clamped AlScN it's 6 times. Films switch by nuclei and moving walls.", "That slope's relative changes, against those of coercive fields: the changes are 39% off; 12 of 14 go the right way. This met our marks.", "Barriers have no measured values. Other dopants weren't checked, nor the effects of vacancies.", "VASP's r²SCAN+rVV10 differs by 1% on 6 barriers (of 228 meV per formula unit on average).", "In undoped crystals, on 24 barriers (of 409 meV per formula unit on average), the differences from the RPA are 3% for r²SCAN+rVV10, 4% for r²SCAN, 8% for PBEsol, 4% for LDA and 2% for HSE06.", "The free path is searched twice, the second time harder, and the lower sound one is kept. ", "Our DFT code warns that the Berry phases' mesh is coarse, but 2×2×4 k-points changed 7 polarisations by 0.2% at most.", "Another quasi-random arrangement of the dopants changed 12 uniform barriers by 4% on average, and 19 meV per formula unit at most."], "starting_state": {"r²SCAN+rVV10": {"a_A": 3.079, "c_A": 5.016, "c_over_a": 1.629, "mean_u": 0.3762, "least_and_most_buckling_of_a_column_A": [0.55, 0.77], "volume_per_cation_site_A3": 20.59, "by_element": {"Ga": {"coordination": 3.9, "bond_A": 1.929, "bader_charge_e": 1.66}, "Be": {"coordination": 3.8, "bond_A": 1.794, "bader_charge_e": 1.73}, "Ge": {"coordination": 3.9, "bond_A": 1.866, "bader_charge_e": 2.06}, "N": {"coordination": 3.9, "bond_A": 1.877, "bader_charge_e": -1.78}}}, "gap_eV": {"r²SCAN+rVV10": 2.33, "HSE06": 3.22}}, "uniform_reversal": {"by the layered hexagonal structure": {"motion": "Each buckled layer flattens, and buckles the other way.", "barrier_meV_per_formula_unit": {"r²SCAN+rVV10": 463.9, "r²SCAN": 462.7, "PBEsol": 438.7, "LDA": 455.1, "HSE06": 461.0}, "polarisation_uC_per_cm2": {"r²SCAN+rVV10": 143.0, "r²SCAN": 142.3, "PBEsol": 142.7, "LDA": 145.5}, "steepest_slope_as_a_field_there_and_back_MV_per_cm": {"r²SCAN+rVV10": [38.8, 39.5], "r²SCAN": [39.5, 40.0], "PBEsol": [37.5, 37.8], "LDA": [39.3, 39.6]}, "reversed_state's_energy_meV_per_formula_unit": {"r²SCAN+rVV10": 6.9, "r²SCAN": 6.1, "PBEsol": 7.5, "LDA": 8.4}, "r²SCAN+rVV10": {"anions'_mean_travel_against_the_cations_A": 1.24, "effective_charge_of_an_anion_over_that_travel_e": -2.96, "images": {"charge_switched_uC_per_cm2": [0.0, 2.2, 8.6, 23.3, 50.0, 92.0, 144.5, 193.7, 233.0, 260.8, 277.0, 283.7, 286.0], "energy_meV_per_formula_unit": [0.0, 3.9, 25.9, 87.9, 221.0, 389.9, 464.6, 397.8, 244.7, 105.1, 34.3, 11.3, 6.9], "largest_force_left_eV_per_A": 0.05}}, "top": {"r²SCAN+rVV10": {"a_A": 3.158, "c_A": 4.808, "c_over_a": 1.522, "mean_u": 0.5005, "least_and_most_buckling_of_a_column_A": [-0.02, 0.04], "volume_per_cation_site_A3": 20.77, "by_element": {"Ga": {"coordination": 3.4, "bond_A": 1.907, "bader_charge_e": 1.69}, "Be": {"coordination": 2.9, "bond_A": 1.714, "bader_charge_e": 1.74}, "Ge": {"coordination": 3.6, "bond_A": 1.863, "bader_charge_e": 2.08}, "N": {"coordination": 3.1, "bond_A": 1.834, "bader_charge_e": -1.8}}}, "gap_eV": {"r²SCAN+rVV10": 1.06, "HSE06": 1.9}}}}, "lowest_free_path_found": {"search": "PET-MAD relaxed 10 paths, towards 1 reversed state. The one that was kept, by its r²SCAN+rVV10 top, began as the route by the layered hexagonal structure, taken by single columns. It has 18 high summits in PET-MAD, of which r²SCAN+rVV10 refined 1.", "barrier_meV_per_formula_unit": {"r²SCAN+rVV10": 102.3, "r²SCAN": 96.5, "PBEsol": 97.4, "LDA": 104.3, "HSE06": 93.8}, "r²SCAN+rVV10": {"barrier_eV_per_cell": 4.91, "barrier_over_the_lowest_uniform_one": 0.22, "columns_at_the_top": {"under a fifth of the way": 10, "on their way": 1, "over four fifths of the way": 13}}, "top": {"r²SCAN+rVV10": {"a_A": 3.091, "c_A": 5.096, "c_over_a": 1.649, "mean_u": 0.5173, "least_and_most_buckling_of_a_column_A": [-0.79, 0.74], "volume_per_cation_site_A3": 21.09, "by_element": {"Ga": {"coordination": 3.8, "bond_A": 1.924, "bader_charge_e": 1.67}, "Be": {"coordination": 3.7, "bond_A": 1.78, "bader_charge_e": 1.73}, "Ge": {"coordination": 3.9, "bond_A": 1.863, "bader_charge_e": 2.08}, "N": {"coordination": 3.8, "bond_A": 1.871, "bader_charge_e": -1.79}}}, "gap_eV": {"r²SCAN+rVV10": 2.25, "HSE06": 3.12}}}, "changes": {"from": "GaN, stress-free", "the barrier to uniform reversal by the layered hexagonal structure, in meV per formula unit": {"r²SCAN+rVV10": -26.3, "r²SCAN": -32.7, "PBEsol": -29.4, "LDA": -31.9, "HSE06": -28.7, "methods_agree_on_the_sign": "yes"}, "the barrier on the lowest free path found, in meV per formula unit": {"r²SCAN+rVV10": -23.9, "r²SCAN": -23.5, "PBEsol": -21.1, "LDA": -22.3, "HSE06": -22.6, "methods_agree_on_the_sign": "yes"}, "the polarisation that reverses by the layered hexagonal structure, in μC/cm²": {"r²SCAN+rVV10": 8.8, "r²SCAN": 8.8, "PBEsol": 9.0, "LDA": 8.9, "methods_agree_on_the_sign": "yes"}}, "r²SCAN+rVV10_structure_at_the_top_by_the_layered_hexagonal_structure": {"cell_A": [[9.475, 0.0, 0.0], [0.0, 10.941, 0.0], [0.0, 0.0, 9.615]], "fractional_positions": {"Ga": "0.0090 0.9966 0.9873; 0.1722 0.2520 0.9801; 0.0146 0.9985 0.4455; 0.1739 0.2458 0.4600; 0.0157 0.1596 0.7211; 0.1811 0.4120 0.7288; 0.0059 0.6704 0.2150; 0.0082 0.5018 0.4689; 0.9987 0.6672 0.7227; 0.3208 0.1539 0.2191; 0.4839 0.4170 0.2097; 0.4877 0.2455 0.4833; 0.4833 0.9232 0.2016; 0.4914 0.9256 0.7367; 0.8336 0.2402 0.9604; 0.6641 0.9984 0.4664; 0.8384 0.2466 0.4738; 0.6584 0.1676 0.7189; 0.8309 0.4131 0.7204; 0.6575 0.4956 0.9539; 0.8365 0.9226 0.2006; 0.6611 0.4985 0.4819; 0.8331 0.7564 0.4690; 0.6637 0.6653 0.7339", "Be": "0.0092 0.1678 0.2136; 0.1655 0.4120 0.2159; 0.1696 0.9171 0.2044; 0.1743 0.9379 0.7368; 0.3312 0.0059 0.9306; 0.3296 0.0024 0.5118; 0.3313 0.1672 0.7211; 0.4937 0.4148 0.7261; 0.3341 0.4988 0.9510; 0.3395 0.6537 0.7371; 0.6640 0.9941 0.9692; 0.8328 0.7584 0.9670", "Ge": "0.0084 0.5033 0.9686; 0.1722 0.7556 0.9305; 0.1748 0.7618 0.5092; 0.4896 0.2443 0.9562; 0.4979 0.7563 0.9532; 0.3206 0.6631 0.2047; 0.3362 0.5023 0.4916; 0.4958 0.7585 0.4864; 0.6641 0.1667 0.2157; 0.8381 0.4125 0.2123; 0.6676 0.6655 0.2002; 0.8389 0.9208 0.7362", "N": "0.0127 0.0058 0.2078; 0.1533 0.2597 0.2169; 0.0050 0.1648 0.4869; 0.1716 0.4180 0.4925; 0.0077 0.9871 0.7261; 0.1861 0.2442 0.7236; 0.0048 0.1649 0.9492; 0.1800 0.4288 0.9526; 0.0087 0.4957 0.1972; 0.1686 0.7616 0.2159; 0.0118 0.6720 0.4764; 0.1808 0.9202 0.4965; 0.9977 0.4974 0.7413; 0.1848 0.7356 0.7252; 0.9948 0.6771 0.9620; 0.1819 0.9165 0.9456; 0.3124 0.9867 0.2169; 0.4996 0.2470 0.2024; 0.3342 0.1493 0.4544; 0.4945 0.4154 0.4514; 0.3271 0.0154 0.7256; 0.4891 0.2574 0.7380; 0.3344 0.1538 0.9877; 0.4825 0.4177 0.9824; 0.3117 0.5009 0.2450; 0.4970 0.7435 0.2017; 0.3340 0.6721 0.4562; 0.4865 0.9179 0.4789; 0.3529 0.5063 0.7010; 0.4869 0.7446 0.7397; 0.3331 0.6582 0.9774; 0.5030 0.9228 0.9598; 0.6609 0.0003 0.2331; 0.8406 0.2429 0.2154; 0.6631 0.1720 0.4575; 0.8359 0.4215 0.4455; 0.6712 0.9974 0.7039; 0.8334 0.2463 0.7195; 0.6600 0.1547 0.9783; 0.8360 0.4174 0.9882; 0.6682 0.5002 0.2136; 0.8291 0.7482 0.2341; 0.6551 0.6701 0.4616; 0.8398 0.9228 0.4688; 0.6550 0.4923 0.7231; 0.8287 0.7541 0.7031; 0.6734 0.6731 0.9733; 0.8222 0.9112 0.9682"}}, "run_times": ["one route's r²SCAN+rVV10 relaxations and elastic bands in our DFT code, with starts and steps from PET-MAD (96 atoms): 969 s on 8 vCPUs (AMD EPYC 9755).", "a search for paths with PET-MAD, and its r²SCAN+rVV10 saddles in our DFT code, 2 runs (96 atoms): 2,890 to 7,460 s each on 16 vCPUs (AMD EPYC 9755).", "r²SCAN+rVV10 single points in our DFT code, with a search for lower electronic states and Bader charges (96 atoms): 511 s on 8 vCPUs (AMD EPYC 9755).", "the phases, bands and saddle relaxed again in r²SCAN, in our DFT code, with steps from PET-MAD (96 atoms): 753 s on 8 vCPUs (AMD EPYC 9755).", "r²SCAN single points in our DFT code, with a search for lower electronic states (96 atoms): 146 s on 8 vCPUs (AMD EPYC 9755).", "the phases, bands and saddle relaxed again in PBEsol, in our DFT code, with steps from PET-MAD (96 atoms): 507 s on 8 vCPUs (AMD EPYC 9755).", "PBEsol single points in our DFT code, with a search for lower electronic states (96 atoms): 291 s on 8 vCPUs (AMD EPYC 9755).", "the phases, bands and saddle relaxed again in LDA, in our DFT code, with steps from PET-MAD (96 atoms): 526 s on 8 vCPUs (AMD EPYC 9755).", "LDA single points in our DFT code, with a search for lower electronic states (96 atoms): 93 s on 8 vCPUs (AMD EPYC 9755).", "HSE06 single points in our DFT code, with a search for lower electronic states (96 atoms): 63 s on one H100.", "r²SCAN+rVV10 single points in our DFT code, with a search for lower electronic states and Berry phases (96 atoms): 184 s on 8 vCPUs (AMD EPYC 9755).", "r²SCAN single points in our DFT code, with a search for lower electronic states and Berry phases (96 atoms): 168 s on 8 vCPUs (AMD EPYC 9755).", "PBEsol single points in our DFT code, with a search for lower electronic states and Berry phases (96 atoms): 120 s on 8 vCPUs (AMD EPYC 9755).", "LDA single points in our DFT code, with a search for lower electronic states and Berry phases (96 atoms): 111 s on 8 vCPUs (AMD EPYC 9755)."]}